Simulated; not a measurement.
{"formula": "HfTiAg2Ge4", "space_group": "P4mm", "property": "relaxed structure and formation energy", "method": {"name": "r²SCAN", "program": "dft", "known_error": "On alloys and other crystals with few anions or none in our tests, it missed measured formation enthalpies by 0.05 eV per atom and volumes by 1.5% on average. Its competing phases and elements may have used any of our builds. Put on one zero, their energies agreed within 0.13 meV per atom in nine of ten, but about one magnetic run in fifty ended in another state."}, "notes": ["A learned potential took the relaxation's first steps, and DFT finished it. No distortion of lower symmetry was looked for, except any that an order of spins or orbitals brings, so the crystal may be unstable against one.", "The values with spin–orbit coupling rest on a further run, with no atom moved. All the others leave it out.", "The hull is built from a list of measured and predicted phases of these elements, in the same method. Most of those were relaxed by a learned potential and then loosely by DFT, which in a few left the potential's cell as it was.", "In our tests the cohesive energies of 22 transition metals missed by 0.4 eV per atom on average, and a compound carries its elements' errors in proportion.", "The states at the Fermi level are averaged over about 0.1 eV.", "A label such as Ge1 counts that element's sites, in the structure's order.", "The formation energy is relative to hcp Hf, ω-Ti (lower in r²SCAN than its usual form), fcc Ag and diamond Ge.", "Our list of phases has no other structure of this formula, so none was compared."], "structure": {"cell": {"a": 3.809, "c": 9.454}, "sites": [["Hf", "1a", 0, 0, 0], ["Ti", "1b", 0.5, 0.5, 0.4421], ["Ag", "2c", 0.5, 0, 0.7153], ["Ge", "1a", 0, 0, 0.5067], ["Ge", "1b", 0.5, 0.5, 0.927], ["Ge", "2c", 0.5, 0, 0.2293]], "relaxed_in": "r²SCAN", "before_relaxation": {"source": "a calculated one from the Open Quantum Materials Database", "space_group": "P4mm", "cell": {"a": 3.855, "c": 9.405}, "sites": [["Hf", "1a", 0, 0, 0], ["Ti", "1b", 0.5, 0.5, 0.4441], ["Ag", "2c", 0.5, 0, 0.7157], ["Ge", "1a", 0, 0, 0.5047], ["Ge", "1b", 0.5, 0.5, 0.9294], ["Ge", "2c", 0.5, 0, 0.2305]]}}, "values": {"formation_energy_eV_per_atom": -0.236, "energy_above_hull_meV_per_atom": 130, "cohesive_energy_eV_per_atom": 4.27, "band_gap_eV": 0.0, "states_at_fermi_level_per_eV_per_atom": 0.4, "unenhanced_sommerfeld_coefficient_mJ_per_K2_per_mol_of_atoms": 0.94, "density_g_per_cm3": 8.87, "volume_Å3_per_atom": 17.15, "magnetic_order": "none", "formation_energy_with_spin_orbit_eV_per_atom": -0.236, "band_gap_with_spin_orbit_eV": 0.0, "states_at_fermi_level_with_spin_orbit_per_eV_per_atom": 0.4, "dimensions_of_bonding": 3, "is_polar": true, "nearest_neighbours_Å": {"Ag–Ag": 2.69, "Ge–Ge": 2.69, "Ag–Ge": 2.74, "Ti–Ge": 2.76, "Hf–Ge": 2.78}, "neighbours": {"Hf": "8 Ge (4 at 2.78 and 4 at 2.89 Å) and 4 Ag at 3.30 Å [distorted cuboctahedron]", "Ti": "8 Ge (4 at 2.76 and 4 at 2.77 Å) and 4 Ag at 3.21 Å [distorted cuboctahedron]", "Ag": "4 Ag at 2.69 Å, 4 Ge (2 at 2.74 and 2 at 2.76 Å), 2 Ti at 3.21 Å and 2 Hf at 3.30 Å [distorted cuboctahedron]", "Ge1": "4 Ag at 2.74 Å and 4 Ti at 2.76 Å", "Ge2": "4 Ag at 2.76 Å and 4 Hf at 2.78 Å", "Ge3": "4 Ge at 2.69 Å, 2 Ti at 2.77 Å and 2 Hf at 2.89 Å"}, "shortest_distances_of_other_pairs_Å": {"Hf–Hf": 3.81, "Ti–Ti": 3.81}, "lowest_mixture_of_other_formulas": [{"formula": "Hf2Ti3Ge4", "space_group": "P2_1/c", "share_of_atoms": 0.375, "formation_energy_eV_per_atom": -0.816, "structure_is_from": "Alexandria"}, {"formula": "Ag", "share_of_atoms": 0.25}, {"formula": "Ge", "share_of_atoms": 0.25}, {"formula": "HfGe2", "space_group": "Cmcm", "share_of_atoms": 0.125, "formation_energy_eV_per_atom": -0.479, "structure_is_from": "the Materials Project"}], "energy_above_that_mixture_meV_per_atom": 130}, "notes_on_the_results": {"notes": ["No lower state came from starting with parallel or opposed spins."]}, "run_times": {"relaxation_and_ground_state": ["The learned potential PET-MAD, first guess at the structure, which DFT may not use (8 atoms): 19 s on 4 vCPUs (AMD EPYC).", "r²SCAN single point, 8 runs: from 17 s (8 atoms, 72 k-points, spin-polarised) to 50 s (16 atoms, 128 k-points, spin-polarised, light settings) on 4 vCPUs (Intel Xeon), summing to 4.0 min.", "r²SCAN single point (16 atoms, 128 k-points, spin-polarised, light settings): 38 s on 16 vCPUs (Intel Xeon).", "r²SCAN relaxation (8 atoms, 294 k-points, 5 steps): 40 s on 4 vCPUs (Intel Xeon).", "r²SCAN relaxation (8 atoms, 648 k-points, 4 steps): 15 s on 16 vCPUs (Intel Xeon).", "r²SCAN single point with band energies (8 atoms, 300 k-points, bands at 160 k-points): 43 s on 4 vCPUs (Intel Xeon).", "r²SCAN single point with density of states (8 atoms, 128 k-points, 1,024-point k-mesh for the density of states): 30 s on 4 vCPUs (Intel Xeon).", "r²SCAN+SOC single point with density of states (8 atoms, 128 k-points, 1,024-point k-mesh for the density of states): 39 s on 16 vCPUs (Intel Xeon).", "Together these used 50 vCPU-minutes."]}}